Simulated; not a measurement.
{"material": "amorphous Ga₀.₆Zr₀.₄O₁.₄₆N₀.₁₆ on monolayer WSe₂", "family": "amorphous insulators on monolayer channels", "design": {"channel": "WSe2", "host": "Ga", "guest": "Zr", "share": 0.4, "nitrogen": 0.1}, "what": "one periodic stack of amorphous Ga₀.₆Zr₀.₄O₁.₄₆N₀.₁₆ and monolayer WSe₂, with two interfaces", "formula": "Ga30W12Zr20H8N8O77Se24", "method": "A stack is periodic, with one perfect trigonal prismatic sheet of 12 formula units between the two faces of a film of the insulator. The film was melted and quenched alone by the learned potential PET-MAD, with every mass set to 25 u, and four hydrogens on each face, which extra anions balance (two H₂O in an oxide). Restraints kept it within 21 Å, the anions apart, and each hydrogen on an anion near its face. That potential, with D3's dispersion, laid the sheet on the film and set the stack's height. Then r²SCAN+rVV10 relaxed its atoms for up to about eight steps at Γ, and r²SCAN at one other k-point lined up the sheet and the film's middle by the potentials at their atoms. The insulator's edges are medians over 6 cells of the glass alone, which PET-MAD quenched and r²SCAN relaxed. They are from PBE0 with 1/ε∞ of exact exchange, in one snapshot of PET-MAD's zero-point and 300 K vibrations. The sheet is cut from the 2H crystal, as r²SCAN+rVV10 relaxes that. Its edges are the free sheet's in HSE06, each moved as spin–orbit coupling moves r²SCAN's. The code is our DFT code, but for the crystal, the spin–orbit shifts and the glass's ε∞, which are VASP's.", "check_against_measurements": {"summary": "This method failed its check, against 20 barriers for holes by photoemission on MoS₂ and WS₂ of one or more layers. A change of insulator was 1.31 eV off (root mean square), where 0.5 was allowed and predicting no change gives 1.28. The values were 1.0 eV off, and the worst, one each of TiO₂ and ZnO, 2.5 eV. Three changes of channel on silica were 0.95 eV off, against 0.57. Six conduction edges by internal photoemission were from 0.4 eV too low to 1.4 eV too high. These figures are from before hydrogen was tethered to the anions in the melt. The channel's gap, which the barrier for electrons subtracts, is unchecked, as are the density, the permittivity and the bonds.", "properties": {}}, "caveats": ["The barriers rest on the dipoles of the film's faces, which the potential and the assumed amount of hydrogen set, and the standard errors leave that out. The potential feels no long-range field, and nothing keeps a film unpolarised. So a stack's barriers are for the film's middle, between faces whose own can differ by 2 eV. An insulator that is grown on a sheet may meet it quite differently, and its screening of the sheet's gap isn't included.", "A stack has a gap if r²SCAN gives it over 0.3 eV at its one k-point. The others are averaged in, and the mean is unsound if they are the majority.", "By our own rule, a cell is partly crystallised if its cations' strongest Bragg peak is over half a perfect crystal's. Glassy ones have 0.15 to 0.4 of it, and some lie between.", "The hybrid's gaps of these glasses can miss those of real films by about 2 eV either way. Silica's is 9.9 eV against a measured 8.9 (Afanas'ev and Stesmans, 2000).", "The quick quench leaves defects in some films, such as molecules of water, or silicon with under four anions."], "this_stack": {"electron_barrier_ev": 0.519, "hole_barrier_ev": 2.597, "r2scan_gap_at_one_k_point_ev": 2.283}, "mean_of_all_stacks": {"electron_barrier_ev": 0.635, "hole_barrier_ev": 2.481, "percent_with_a_gap": 100.0}, "partly_crystallised": false, "strongest_bragg_peak_of_the_cations": 0.286, "closest_pair_across_without_hydrogen": {"atoms": "Se–O", "angstrom": 2.96}, "hydrogens_on_no_anion": 0, "oxygens_with_two_or_more_hydrogens": 0, "quench_ps": 15.3, "structure_from_learned_potential": {"lattice_angstrom": [[11.424, 0.0, 0.0], [-5.712, 9.894, 0.0], [0.0, 0.0, 26.475]], "sites_fractional": [["W", 0.1833, 0.6815, 0.0549], ["Se", 0.8503, 0.348, 0.9921], ["Se", 0.8505, 0.3482, 0.1179], ["W", 0.3504, 0.0153, 0.055], ["Se", 0.0171, 0.6815, 0.9921], ["Se", 0.0171, 0.6809, 0.118], ["W", 0.1844, 0.1819, 0.055], ["Se", 0.8529, 0.8483, 0.9935], ["Se", 0.8515, 0.8496, 0.1173], ["W", 0.3499, 0.5144, 0.0552], ["Se", 0.0172, 0.1814, 0.9924], ["Se", 0.0173, 0.182, 0.1177], ["W", 0.517, 0.8493, 0.0553], ["Se", 0.1839, 0.5148, 0.992], ["Se", 0.1835, 0.515, 0.1178], ["W", 0.5171, 0.348, 0.055], ["Se", 0.1842, 0.015, 0.992], ["Se", 0.1847, 0.0159, 0.1181], ["W", 0.6844, 0.6815, 0.0553], ["Se", 0.351, 0.3487, 0.9922], ["Se", 0.3505, 0.3483, 0.1179], ["W", 0.8508, 0.016, 0.055], ["Se", 0.5171, 0.6819, 0.9933], ["Se", 0.5173, 0.682, 0.1179], ["W", 0.6836, 0.1822, 0.0552], ["Se", 0.3504, 0.8483, 0.992], ["Se", 0.3499, 0.8483, 0.1178], ["W", 0.8505, 0.5146, 0.055], ["Se", 0.5174, 0.1819, 0.992], ["Se", 0.5167, 0.1816, 0.118], ["W", 0.0192, 0.8485, 0.0555], ["Se", 0.684, 0.5153, 0.9921], ["Se", 0.6837, 0.5147, 0.1179], ["W", 0.0169, 0.3484, 0.055], ["Se", 0.6836, 0.0158, 0.9926], ["Se", 0.684, 0.0156, 0.118], ["Zr", 0.3753, 0.4556, 0.5094], ["N", 0.3399, 0.2728, 0.6837], ["O", 0.4747, 0.7021, 0.5955], ["O", 0.163, 0.5506, 0.6127], ["Ga", 0.2147, 0.1908, 0.6272], ["Zr", 0.0292, 0.867, 0.5675], ["O", 0.2424, 0.4599, 0.791], ["O", 0.6744, 0.2615, 0.5253], ["Zr", 0.9181, 0.8418, 0.405], ["O", 0.3818, 0.1006, 0.7387], ["O", 0.3673, 0.9639, 0.4425], ["O", 0.2759, 0.2306, 0.8081], ["O", 0.8417, 0.1882, 0.6377], ["O", 0.0227, 0.3552, 0.708], ["O", 0.6355, 0.7735, 0.8069], ["Zr", 0.6054, 0.9037, 0.768], ["O", 0.985, 0.8344, 0.6429], ["O", 0.3736, 0.8921, 0.5538], ["Ga", 0.648, 0.5193, 0.6011], ["Zr", 0.0577, 0.1438, 0.8272], ["Zr", 0.9301, 0.9246, 0.6998], ["O", 0.4024, 0.7411, 0.4023], ["O", 0.2988, 0.3581, 0.5857], ["Ga", 0.4965, 0.9314, 0.4069], ["Ga", 0.0755, 0.7536, 0.6724], ["Zr", 0.7599, 0.8424, 0.2859], ["Ga", 0.3109, 0.5256, 0.6071], ["Ga", 0.7825, 0.0973, 0.3295], ["O", 0.4738, 0.8498, 0.8552], ["Ga", 0.4946, 0.2291, 0.6902], ["O", 0.9909, 0.7268, 0.3967], ["O", 0.9484, 0.6506, 0.8393], ["O", 0.1847, 0.3001, 0.877], ["O", 0.5973, 0.7195, 0.33], ["Zr", 0.8367, 0.1927, 0.7188], ["Ga", 0.6788, 0.6401, 0.7801], ["O", 0.6789, 0.9921, 0.3837], ["N", 0.8434, 0.763, 0.7516], ["O", 0.6565, 0.5068, 0.825], ["Ga", 0.8518, 0.2981, 0.5086], ["O", 0.0059, 0.9613, 0.8492], ["O", 0.9598, 0.2535, 0.7942], ["O", 0.2437, 0.2662, 0.4765], ["Ga", 0.0639, 0.501, 0.6692], ["Zr", 0.7292, 0.7072, 0.5062], ["O", 0.5253, 0.6721, 0.4908], ["O", 0.5956, 0.9547, 0.4722], ["O", 0.7307, 0.8624, 0.543], ["O", 0.8192, 0.5477, 0.4768], ["Zr", 0.0923, 0.0724, 0.4815], ["N", 0.1393, 0.0373, 0.4046], ["O", 0.4451, 0.5692, 0.8794], ["O", 0.6091, 0.4076, 0.7087], ["Ga", 0.4447, 0.4646, 0.6966], ["Ga", 0.0501, 0.0913, 0.3514], ["Ga", 0.342, 0.7161, 0.6972], ["O", 0.7113, 0.8562, 0.905], ["O", 0.2196, 0.031, 0.6059], ["O", 0.7027, 0.2485, 0.6899], ["Ga", 0.3045, 0.0356, 0.3945], ["N", 0.1639, 0.6832, 0.4796], ["O", 0.7816, 0.8815, 0.6422], ["O", 0.8143, 0.6624, 0.5729], ["Zr", 0.3234, 0.3298, 0.398], ["O", 0.572, 0.4902, 0.5373], ["O", 0.491, 0.1294, 0.6319], ["O", 0.3088, 0.496, 0.4365], ["O", 0.8674, 0.4397, 0.7657], ["O", 0.9608, 0.1928, 0.356], ["Zr", 0.6822, 0.1989, 0.6059], ["O", 0.5367, 0.8077, 0.6983], ["O", 0.8628, 0.157, 0.5329], ["Ga", 0.899, 0.5548, 0.5905], ["O", 0.748, 0.0039, 0.2718], ["O", 0.6689, 0.3408, 0.4091], ["O", 0.0311, 0.1064, 0.6473], ["Zr", 0.3788, 0.4348, 0.8252], ["O", 0.586, 0.5819, 0.6511], ["Ga", 0.9314, 0.3308, 0.3834], ["Ga", 0.1371, 0.593, 0.5438], ["O", 0.7994, 0.343, 0.8651], ["Zr", 0.8634, 0.0481, 0.593], ["O", 0.4367, 0.4879, 0.3573], ["O", 0.5626, 0.3152, 0.2853], ["N", 0.9392, 0.5637, 0.6627], ["O", 0.2071, 0.2442, 0.3266], ["Ga", 0.3081, 0.7878, 0.8279], ["O", 0.1546, 0.6168, 0.8392], ["Zr", 0.5876, 0.2369, 0.3471], ["O", 0.6355, 0.0042, 0.5888], ["Ga", 0.3369, 0.9621, 0.6143], ["O", 0.4118, 0.2214, 0.3832], ["O", 0.1627, 0.6118, 0.7259], ["O", 0.1815, 0.9676, 0.5099], ["O", 0.7164, 0.406, 0.6085], ["O", 0.7949, 0.0005, 0.7289], ["O", 0.6856, 0.1047, 0.7843], ["O", 0.0163, 0.0404, 0.5533], ["O", 0.9155, 0.023, 0.4435], ["N", 0.0473, 0.5009, 0.404], ["O", 0.0986, 0.8671, 0.7289], ["N", 0.9174, 0.9183, 0.3322], ["Ga", 0.7843, 0.4442, 0.7043], ["O", 0.3399, 0.5481, 0.6774], ["Ga", 0.2859, 0.915, 0.7386], ["Ga", 0.5522, 0.7485, 0.8719], ["O", 0.8704, 0.106, 0.8701], ["O", 0.7639, 0.7331, 0.2296], ["Zr", 0.0781, 0.4648, 0.7798], ["O", 0.3908, 0.829, 0.7613], ["N", 0.2749, 0.8347, 0.6691], ["O", 0.0695, 0.0745, 0.7533], ["O", 0.0747, 0.7138, 0.573], ["O", 0.7178, 0.7218, 0.4265], ["Zr", 0.5141, 0.641, 0.4079], ["O", 0.9507, 0.4534, 0.5462], ["Ga", 0.8025, 0.2038, 0.8369], ["Zr", 0.6416, 0.3877, 0.476], ["O", 0.2727, 0.5436, 0.5343], ["O", 0.8386, 0.2399, 0.4429], ["Ga", 0.2578, 0.1683, 0.7429], ["Ga", 0.2637, 0.8682, 0.4969], ["Ga", 0.7995, 0.4774, 0.8277], ["O", 0.4571, 0.0312, 0.3559], ["O", 0.7773, 0.2565, 0.3366], ["Zr", 0.0086, 0.8222, 0.8029], ["Ga", 0.2247, 0.6018, 0.4284], ["O", 0.4973, 0.4399, 0.448], ["O", 0.9304, 0.8289, 0.4913], ["Ga", 0.6043, 0.7545, 0.6459], ["Ga", 0.7736, 0.0542, 0.4479], ["O", 0.2203, 0.8786, 0.8095], ["Zr", 0.54, 0.8507, 0.5394], ["O", 0.4933, 0.531, 0.7614], ["Ga", 0.9892, 0.6053, 0.4409], ["H", 0.5365, 0.6277, 0.3176], ["H", 0.2669, 0.2323, 0.3043], ["H", 0.6044, 0.3924, 0.2635], ["H", 0.8099, 0.7079, 0.2056], ["H", 0.0781, 0.6366, 0.8456], ["H", 0.7765, 0.8316, 0.8936], ["H", 0.8093, 0.0181, 0.8867], ["H", 0.1545, 0.3378, 0.903]]}, "structure_after_r2scan": {"lattice_angstrom": [[11.424, 0.0, 0.0], [-5.712, 9.894, 0.0], [0.0, 0.0, 26.475]], "sites_fractional": [["W", 0.215, 0.7092, 0.0588], ["Se", 0.882, 0.3757, 0.9954], ["Se", 0.8815, 0.3763, 0.1219], ["W", 0.3818, 0.043, 0.0587], ["Se", 0.0489, 0.7098, 0.9955], ["Se", 0.0483, 0.709, 0.1217], ["W", 0.2155, 0.2094, 0.059], ["Se", 0.8833, 0.8765, 0.9961], ["Se", 0.8825, 0.8769, 0.1217], ["W", 0.3805, 0.5416, 0.0594], ["Se", 0.0483, 0.2094, 0.9961], ["Se", 0.0481, 0.2093, 0.1219], ["W", 0.5482, 0.8764, 0.0591], ["Se", 0.2151, 0.5424, 0.9957], ["Se", 0.2144, 0.5427, 0.1222], ["W", 0.5481, 0.3759, 0.0586], ["Se", 0.2154, 0.0432, 0.9955], ["Se", 0.2157, 0.0429, 0.1221], ["W", 0.7154, 0.7098, 0.0588], ["Se", 0.3814, 0.3761, 0.9957], ["Se", 0.3819, 0.3755, 0.1222], ["W", 0.8811, 0.0426, 0.0588], ["Se", 0.546, 0.7077, 0.9969], ["Se", 0.5485, 0.7094, 0.1221], ["W", 0.7153, 0.2096, 0.0588], ["Se", 0.3815, 0.876, 0.9957], ["Se", 0.3814, 0.8762, 0.1219], ["W", 0.8821, 0.5425, 0.0584], ["Se", 0.5487, 0.2096, 0.9955], ["Se", 0.5485, 0.2095, 0.1218], ["W", 0.0495, 0.8766, 0.0589], ["Se", 0.715, 0.5429, 0.9953], ["Se", 0.7155, 0.5425, 0.1213], ["W", 0.0481, 0.3764, 0.059], ["Se", 0.7144, 0.0427, 0.9957], ["Se", 0.7151, 0.0429, 0.1221], ["Zr", 0.368, 0.4565, 0.5084], ["N", 0.3319, 0.2643, 0.6805], ["O", 0.466, 0.6937, 0.5943], ["O", 0.1402, 0.5261, 0.6094], ["Ga", 0.2063, 0.1828, 0.6244], ["Zr", 0.0224, 0.8622, 0.5668], ["O", 0.2361, 0.4511, 0.7903], ["O", 0.652, 0.2638, 0.5098], ["Zr", 0.9106, 0.8376, 0.4055], ["O", 0.372, 0.0913, 0.7356], ["O", 0.3585, 0.9531, 0.4414], ["O", 0.2698, 0.2221, 0.8048], ["O", 0.823, 0.1501, 0.6474], ["O", 0.0115, 0.3436, 0.7087], ["O", 0.6323, 0.7606, 0.8068], ["Zr", 0.5965, 0.8893, 0.7697], ["O", 0.977, 0.8252, 0.6416], ["O", 0.3645, 0.8812, 0.5514], ["Ga", 0.6357, 0.5012, 0.5978], ["Zr", 0.0546, 0.1347, 0.8265], ["Zr", 0.9204, 0.913, 0.7001], ["O", 0.391, 0.7345, 0.4003], ["O", 0.2873, 0.3528, 0.5831], ["Ga", 0.4871, 0.9249, 0.4049], ["Ga", 0.067, 0.7428, 0.6704], ["Zr", 0.7553, 0.8349, 0.2846], ["Ga", 0.2986, 0.5186, 0.6055], ["Ga", 0.7785, 0.0904, 0.3244], ["O", 0.4743, 0.8393, 0.8502], ["Ga", 0.485, 0.2193, 0.6869], ["O", 0.9915, 0.7302, 0.3966], ["O", 0.9401, 0.6384, 0.8379], ["O", 0.1871, 0.2897, 0.8758], ["O", 0.5893, 0.7152, 0.3285], ["Zr", 0.8273, 0.1802, 0.7238], ["Ga", 0.6716, 0.6278, 0.7786], ["O", 0.6687, 0.9817, 0.3778], ["N", 0.8375, 0.7501, 0.7503], ["O", 0.6477, 0.4931, 0.8231], ["Ga", 0.8263, 0.2934, 0.5054], ["O", 0.0024, 0.952, 0.8475], ["O", 0.9556, 0.2455, 0.796], ["O", 0.2441, 0.2656, 0.4759], ["Ga", 0.0533, 0.4882, 0.6688], ["Zr", 0.7202, 0.6976, 0.5046], ["O", 0.5182, 0.6713, 0.4899], ["O", 0.5916, 0.9473, 0.4691], ["O", 0.7261, 0.8592, 0.5415], ["O", 0.8002, 0.5547, 0.4723], ["Zr", 0.0926, 0.0711, 0.4805], ["N", 0.1476, 0.0501, 0.4026], ["O", 0.4404, 0.5601, 0.8785], ["O", 0.6016, 0.3973, 0.705], ["Ga", 0.4358, 0.4555, 0.694], ["Ga", 0.0454, 0.0893, 0.3515], ["Ga", 0.3347, 0.7074, 0.6964], ["O", 0.7076, 0.8487, 0.9063], ["O", 0.2123, 0.0217, 0.6039], ["O", 0.6991, 0.2399, 0.6897], ["Ga", 0.3102, 0.043, 0.3963], ["N", 0.1513, 0.676, 0.4774], ["O", 0.7727, 0.8707, 0.6422], ["O", 0.8026, 0.6513, 0.5717], ["Zr", 0.3224, 0.3245, 0.3985], ["O", 0.5606, 0.4837, 0.5345], ["O", 0.4863, 0.1176, 0.6304], ["O", 0.2965, 0.4894, 0.4342], ["O", 0.8586, 0.4269, 0.7649], ["O", 0.9536, 0.1892, 0.3531], ["Zr", 0.6852, 0.1832, 0.6098], ["O", 0.5292, 0.7919, 0.6995], ["O", 0.8306, 0.1814, 0.5534], ["Ga", 0.8879, 0.5455, 0.5881], ["O", 0.7473, 0.9966, 0.2671], ["O", 0.7048, 0.3716, 0.3992], ["O", 0.0238, 0.0935, 0.6447], ["Zr", 0.3741, 0.4253, 0.8245], ["O", 0.5749, 0.5687, 0.6474], ["Ga", 0.9155, 0.3219, 0.3829], ["Ga", 0.1251, 0.5865, 0.5415], ["O", 0.7973, 0.335, 0.8653], ["Zr", 0.8527, 0.0357, 0.5934], ["O", 0.4245, 0.4811, 0.3547], ["O", 0.5412, 0.3133, 0.2892], ["N", 0.9297, 0.5523, 0.6604], ["O", 0.2106, 0.2357, 0.3285], ["Ga", 0.3043, 0.7812, 0.8267], ["O", 0.1524, 0.61, 0.8389], ["Zr", 0.59, 0.2433, 0.347], ["O", 0.6187, 0.9841, 0.5913], ["Ga", 0.332, 0.9529, 0.6126], ["O", 0.4389, 0.2329, 0.4026], ["O", 0.1541, 0.6006, 0.7246], ["O", 0.1756, 0.9632, 0.5084], ["O", 0.7081, 0.389, 0.6036], ["O", 0.7878, 0.986, 0.7327], ["O", 0.6788, 0.0924, 0.7869], ["O", 0.0079, 0.0418, 0.5501], ["O", 0.9146, 0.022, 0.4419], ["N", 0.0304, 0.4921, 0.4038], ["O", 0.091, 0.854, 0.7278], ["N", 0.9088, 0.9159, 0.3336], ["Ga", 0.7772, 0.4344, 0.7035], ["O", 0.3283, 0.5385, 0.6755], ["Ga", 0.2783, 0.9058, 0.7371], ["Ga", 0.5513, 0.7386, 0.8721], ["O", 0.8688, 0.0958, 0.8712], ["O", 0.7543, 0.7141, 0.2325], ["Zr", 0.0729, 0.4563, 0.7796], ["O", 0.3826, 0.8206, 0.7596], ["N", 0.2671, 0.8241, 0.6673], ["O", 0.0617, 0.0665, 0.7514], ["O", 0.0683, 0.7106, 0.5723], ["O", 0.7109, 0.7261, 0.4248], ["Zr", 0.5047, 0.6371, 0.4056], ["O", 0.9368, 0.4581, 0.5373], ["Ga", 0.7976, 0.1919, 0.8396], ["Zr", 0.6257, 0.3846, 0.4632], ["O", 0.2675, 0.5467, 0.5327], ["O", 0.8368, 0.2235, 0.444], ["Ga", 0.2494, 0.1601, 0.7398], ["Ga", 0.2534, 0.8593, 0.4953], ["Ga", 0.7913, 0.4648, 0.8271], ["O", 0.4544, 0.0376, 0.3564], ["O", 0.7686, 0.2454, 0.3333], ["Zr", 0.0037, 0.8102, 0.8025], ["Ga", 0.2106, 0.5938, 0.4264], ["O", 0.4942, 0.4582, 0.4446], ["O", 0.9241, 0.8262, 0.4913], ["Ga", 0.595, 0.7432, 0.6448], ["Ga", 0.7628, 0.0366, 0.4398], ["O", 0.215, 0.8706, 0.8087], ["Zr", 0.5306, 0.8414, 0.5377], ["O", 0.4853, 0.5197, 0.7591], ["Ga", 0.9732, 0.5991, 0.4404], ["H", 0.5265, 0.6258, 0.3147], ["H", 0.2148, 0.297, 0.3025], ["H", 0.5501, 0.3941, 0.2746], ["H", 0.791, 0.6832, 0.2065], ["H", 0.0756, 0.6275, 0.8463], ["H", 0.7735, 0.8213, 0.899], ["H", 0.8081, 0.0072, 0.8875], ["H", 0.1598, 0.3233, 0.9042]]}, "definitions": "The barrier for holes is the channel's valence edge less the insulator's, and that for electrons is the insulator's conduction edge less the channel's. By our own rule, the glass's valence edge passes over one filled level for every 20 anions, which in oxides usually puts it 0.2 to 0.7 eV under the highest, and with nitrogen can put it further. Its conduction edge passes over up to as many empty levels that are spread over fewer than ten atoms.", "run_times": ["r²SCAN and HSE06 on the channel in our DFT code, 2 runs (3 to 12 atoms): 24 to 45 s each on 16 vCPUs (AMD EPYC, Intel Xeon).", "melt, quench and vibrations of the glass with PET-MAD, 6 runs (118 atoms): 2,119 to 3,354 s each on 4 vCPUs (AMD EPYC).", "r²SCAN relaxation of the glass in our DFT code, 6 runs (118 atoms): 194 to 654 s each on 16 vCPUs (AMD EPYC).", "levels of the glass in our DFT code, once with HSE06 and twice with dielectric-dependent PBE0, 6 runs (118 atoms): 356 to 758 s each on 16 vCPUs (AMD EPYC, Intel Xeon).", "melt and quench of the film with PET-MAD, 16 runs (143 atoms): 2,160 to 3,757 s each on 4 vCPUs (AMD EPYC).", "relaxation of the sheet on the film with PET-MAD and D3, 16 runs (179 atoms): 588 to 1,234 s each on 4 vCPUs (AMD EPYC).", "r²SCAN+rVV10 relaxation of the stack in our DFT code, 16 runs (179 atoms): 93 to 148 s each on 16 vCPUs (AMD EPYC, Intel Xeon)."]}